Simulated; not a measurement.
{"material": "amorphous Be₀.₉Er₀.₁O₁.₀₅ on Ge", "family": "amorphous insulators on silicon, germanium and other cubic channels", "design": {"channel": "Ge", "host": "Be", "guest": "Er", "share": 0.1, "nitrogen": 0}, "what": "one periodic stack of amorphous Be₀.₉Er₀.₁O₁.₀₅ and Ge(001), with two interfaces", "formula": "Be77Er8Ge88O105", "method": "A stack is periodic, with two abrupt interfaces on Ge(001), and has no native oxide, interlayer, hydrogen or fixed charge. The insulator has just enough extra anions to take the electrons of the faces' cut bonds. The insulator was melted and quenched between the faces by the learned potential PET-MAD, with every mass set to 25 u, under restraints that keep the channel whole, its back bonds free of anions, the anions apart and the film unpolarised. Then r²SCAN relaxed it for up to about eight steps at one k-point, with the channel's inner planes held, and lined up the two sides by the potentials at their atoms. The insulator's edges are medians over 6 cells of the glass alone, which PET-MAD quenched and r²SCAN relaxed. They are from PBE0 with 1/ε∞ of exact exchange, in one snapshot of PET-MAD's zero-point and 300 K vibrations. The channel's edges are HSE06's at r²SCAN's lattice, with the valence edge raised as spin–orbit coupling raises r²SCAN's. The code is our DFT code, but for the channel's lattice and spin–orbit shift and the glass's ε∞, which are VASP's.", "check_against_measurements": {"summary": "This method failed its check, against internal photoemission from one group on 12 channels and photoemission from seven groups on silicon. Between channels, a change in the insulator's conduction edge over the channel's valence edge was 0.68 eV off (root mean square), where 0.5 was allowed and predicting no change gives 0.70. A change of insulator was 0.69 eV off for electrons, against 0.64, and 0.87 for holes, against 0.92. Without silica, both were about twice as far off as predicting no change. Against internal photoemission, the conduction edges of insulators other than silica lay 0.5 eV too low on silicon, on average, and 0.5 eV too high on germanium. Barriers for holes were 0.7 eV too high on average, and Al₂O₃'s and HfO₂'s on silicon 0.9 to 2.3 eV too high. Nine of the alloy channels weren't compared, SiGe among them. The channel's gap, which the barrier for electrons subtracts, is unchecked, as are the density, the permittivity and the bonds.", "properties": {}}, "known_limit": "Where our DFT code holds a lanthanide's 4f shell in the core, it uses pslibrary's PAW files with an added f projector. That projector was set by agreement with VASP, so a repeat in VASP isn't wholly independent.", "caveats": ["The potential feels no long-range field, and it sets where the ions near the interface end up, and so the interface's dipole. Melting eight pairs again in r²SCAN moved their mean barriers by up to 0.7 eV, and the standard errors leave that out.", "A stack has a gap if r²SCAN gives it over 0.3 eV at its one k-point. The others are averaged in, and the mean is unsound if they are the majority.", "The learned potential treated Er as Y. DFT has Er with its 4f shell in the core, so the edges leave out any 4f levels.", "By our own rule, a cell is partly crystallised if its cations' strongest Bragg peak is over half a perfect crystal's. Glassy ones have 0.15 to 0.4 of it, and some lie between.", "The hybrid's gaps of these glasses can miss those of real films by about 2 eV either way. Silica's is 9.9 eV against a measured 8.9 (Afanas'ev and Stesmans, 2000)."], "this_stack": {"electron_barrier_ev": 3.635, "hole_barrier_ev": 3.452, "r2scan_gap_at_one_k_point_ev": 0.681}, "mean_of_all_stacks": {"electron_barrier_ev": 3.833, "hole_barrier_ev": 3.253, "percent_with_a_gap": 90.0}, "partly_crystallised": false, "strongest_bragg_peak_of_the_cations": 0.156, "mean_atom_of_the_channel_faces": {"bonds_to_insulator_anions": 2.125, "bonds_to_insulator_cations": 0.062, "bonds_along_the_face": 0.0, "share_with_under_four_bonds": 0.0}, "largest_force_left_ev_angstrom": 0.1, "quench_ps": 14.7, "structure_from_learned_potential": {"lattice_angstrom": [[11.361, 0.0, 0.0], [0.0, 11.361, 0.0], [0.0, 0.0, 29.567]], "sites_fractional": [["Ge", 0.0327, 0.0246, 0.4842], ["Ge", 0.2147, 0.2618, 0.4912], ["Ge", 0.9698, 0.4791, 0.477], ["Ge", 0.2812, 0.7761, 0.4772], ["Ge", 0.4842, 0.9882, 0.4801], ["Ge", 0.7681, 0.2563, 0.466], ["Ge", 0.5194, 0.5291, 0.4866], ["Ge", 0.7501, 0.7408, 0.483], ["Ge", 0.1194, 0.3791, 0.4317], ["Ge", 0.363, 0.137, 0.4399], ["Ge", 0.1389, 0.8887, 0.4329], ["Ge", 0.3854, 0.6295, 0.4319], ["Ge", 0.6155, 0.3802, 0.4332], ["Ge", 0.8928, 0.1169, 0.429], ["Ge", 0.6308, 0.8779, 0.4345], ["Ge", 0.8752, 0.6301, 0.4311], ["Ge", 0.0049, 0.2513, 0.3823], ["Ge", 0.2555, 0.0113, 0.3845], ["Ge", 0.0066, 0.7567, 0.3868], ["Ge", 0.2529, 0.5039, 0.3863], ["Ge", 0.4934, 0.2501, 0.3872], ["Ge", 0.7528, 0.9994, 0.385], ["Ge", 0.5073, 0.7544, 0.3842], ["Ge", 0.7479, 0.5019, 0.3847], ["Ge", 0.125, 0.125, 0.3362], ["Ge", 0.375, 0.375, 0.3362], ["Ge", 0.125, 0.625, 0.3362], ["Ge", 0.375, 0.875, 0.3362], ["Ge", 0.625, 0.125, 0.3362], ["Ge", 0.875, 0.375, 0.3362], ["Ge", 0.625, 0.625, 0.3362], ["Ge", 0.875, 0.875, 0.3362], ["Ge", 0.0, 0.0, 0.2882], ["Ge", 0.25, 0.25, 0.2882], ["Ge", 0.0, 0.5, 0.2882], ["Ge", 0.25, 0.75, 0.2882], ["Ge", 0.5, 0.0, 0.2882], ["Ge", 0.75, 0.25, 0.2882], ["Ge", 0.5, 0.5, 0.2882], ["Ge", 0.75, 0.75, 0.2882], ["Ge", 0.125, 0.375, 0.2401], ["Ge", 0.375, 0.125, 0.2401], ["Ge", 0.125, 0.875, 0.2401], ["Ge", 0.375, 0.625, 0.2401], ["Ge", 0.625, 0.375, 0.2401], ["Ge", 0.875, 0.125, 0.2401], ["Ge", 0.625, 0.875, 0.2401], ["Ge", 0.875, 0.625, 0.2401], ["Ge", 0.0, 0.25, 0.1921], ["Ge", 0.25, 0.0, 0.1921], ["Ge", 0.0, 0.75, 0.1921], ["Ge", 0.25, 0.5, 0.1921], ["Ge", 0.5, 0.25, 0.1921], ["Ge", 0.75, 0.0, 0.1921], ["Ge", 0.5, 0.75, 0.1921], ["Ge", 0.75, 0.5, 0.1921], ["Ge", 0.125, 0.125, 0.1441], ["Ge", 0.375, 0.375, 0.1441], ["Ge", 0.125, 0.625, 0.1441], ["Ge", 0.375, 0.875, 0.1441], ["Ge", 0.625, 0.125, 0.1441], ["Ge", 0.875, 0.375, 0.1441], ["Ge", 0.625, 0.625, 0.1441], ["Ge", 0.875, 0.875, 0.1441], ["Ge", 0.0079, 0.9978, 0.0924], ["Ge", 0.256, 0.243, 0.0952], ["Ge", 0.0091, 0.4946, 0.0948], ["Ge", 0.2568, 0.7421, 0.094], ["Ge", 0.5117, 0.9899, 0.095], ["Ge", 0.76, 0.2402, 0.0952], ["Ge", 0.5081, 0.5007, 0.0953], ["Ge", 0.7499, 0.7474, 0.094], ["Ge", 0.1391, 0.3697, 0.0454], ["Ge", 0.3924, 0.1214, 0.05], ["Ge", 0.1481, 0.8779, 0.0456], ["Ge", 0.3916, 0.6244, 0.043], ["Ge", 0.6436, 0.3779, 0.0517], ["Ge", 0.876, 0.1134, 0.0409], ["Ge", 0.6128, 0.8512, 0.0416], ["Ge", 0.8836, 0.6213, 0.0488], ["Ge", 0.99, 0.2668, 0.998], ["Ge", 0.2954, 0.9908, 0.9968], ["Ge", 0.0064, 0.7551, 0.0049], ["Ge", 0.3058, 0.4585, 0.9984], ["Ge", 0.5281, 0.2461, 0.0076], ["Ge", 0.7589, 0.9615, 0.9939], ["Ge", 0.4461, 0.7621, 0.9764], ["Ge", 0.7769, 0.4803, 0.9987], ["O", 0.6991, 0.5354, 0.9505], ["O", 0.4281, 0.924, 0.969], ["Be", 0.2387, 0.6472, 0.7094], ["Be", 0.8525, 0.4922, 0.7361], ["Er", 0.2355, 0.053, 0.8206], ["O", 0.0492, 0.4397, 0.6046], ["O", 0.5881, 0.1247, 0.7804], ["O", 0.2529, 0.7222, 0.6612], ["Be", 0.2441, 0.9249, 0.6032], ["Be", 0.1628, 0.1013, 0.5683], ["Be", 0.656, 0.2078, 0.8258], ["O", 0.7145, 0.9705, 0.9365], ["O", 0.6672, 0.1339, 0.8758], ["Be", 0.8409, 0.1869, 0.7685], ["Be", 0.2089, 0.6467, 0.9395], ["O", 0.9574, 0.9367, 0.6098], ["Be", 0.7969, 0.6892, 0.5832], ["Be", 0.5625, 0.3018, 0.5797], ["Be", 0.703, 0.6103, 0.7954], ["Be", 0.5767, 0.9875, 0.7761], ["Be", 0.2217, 0.1795, 0.6344], ["Be", 0.7144, 0.0756, 0.6138], ["O", 0.9007, 0.6084, 0.5984], ["O", 0.2016, 0.4866, 0.7752], ["O", 0.5623, 0.5354, 0.8716], ["O", 0.6264, 0.9667, 0.6319], ["O", 0.8869, 0.3803, 0.9735], ["Be", 0.7611, 0.3349, 0.5434], ["Be", 0.4305, 0.2244, 0.7046], ["Be", 0.8018, 0.9597, 0.8008], ["O", 0.4111, 0.1325, 0.8376], ["O", 0.9652, 0.4174, 0.8178], ["Be", 0.8758, 0.9604, 0.5665], ["Be", 0.1395, 0.4633, 0.5632], ["Be", 0.768, 0.0535, 0.8987], ["Be", 0.6716, 0.8805, 0.5893], ["O", 0.393, 0.7105, 0.856], ["O", 0.3916, 0.8712, 0.5076], ["O", 0.3776, 0.9098, 0.6012], ["Be", 0.3025, 0.293, 0.5857], ["O", 0.8753, 0.7642, 0.7484], ["O", 0.8516, 0.868, 0.8339], ["Be", 0.4588, 0.3211, 0.9259], ["O", 0.9925, 0.4621, 0.7284], ["Be", 0.6821, 0.4646, 0.586], ["Be", 0.4993, 0.6497, 0.7458], ["Be", 0.7591, 0.8376, 0.7297], ["O", 0.2345, 0.566, 0.5834], ["O", 0.2554, 0.854, 0.7953], ["Be", 0.114, 0.525, 0.7385], ["Be", 0.2679, 0.4266, 0.9006], ["Be", 0.2645, 0.3824, 0.6814], ["Er", 0.6507, 0.615, 0.6626], ["O", 0.4726, 0.8922, 0.7888], ["Be", 0.2446, 0.0027, 0.6959], ["Be", 0.8882, 0.8537, 0.6474], ["Be", 0.0297, 0.3253, 0.7177], ["O", 0.9796, 0.8218, 0.9047], ["Be", 0.0235, 0.2899, 0.8041], ["Be", 0.9299, 0.4839, 0.578], ["O", 0.6292, 0.3855, 0.5453], ["O", 0.8099, 0.9273, 0.6869], ["O", 0.5559, 0.3221, 0.8169], ["Er", 0.758, 0.315, 0.664], ["O", 0.7862, 0.4599, 0.8712], ["O", 0.0367, 0.7375, 0.8089], ["Be", 0.8652, 0.807, 0.9292], ["Be", 0.366, 0.2045, 0.8799], ["O", 0.8086, 0.5108, 0.6867], ["Be", 0.0508, 0.011, 0.6426], ["Be", 0.1202, 0.8419, 0.8137], ["Be", 0.961, 0.9194, 0.8678], ["O", 0.6302, 0.6406, 0.4974], ["O", 0.8742, 0.8386, 0.9816], ["Be", 0.1293, 0.7978, 0.6468], ["O", 0.6212, 0.1766, 0.5932], ["Be", 0.4663, 0.1996, 0.7956], ["Be", 0.8383, 0.6, 0.8729], ["O", 0.8506, 0.3775, 0.4921], ["Er", 0.1068, 0.5702, 0.832], ["O", 0.4212, 0.354, 0.9776], ["O", 0.8668, 0.0763, 0.7989], ["O", 0.7718, 0.1616, 0.7211], ["O", 0.6125, 0.4165, 0.6329], ["Be", 0.1761, 0.6827, 0.5639], ["Be", 0.0583, 0.8881, 0.5714], ["Be", 0.9362, 0.1072, 0.8443], ["Be", 0.6644, 0.464, 0.9004], ["O", 0.2209, 0.5179, 0.6823], ["Be", 0.5887, 0.812, 0.8031], ["O", 0.5411, 0.056, 0.5274], ["O", 0.7478, 0.2011, 0.5213], ["Be", 0.044, 0.1137, 0.733], ["O", 0.261, 0.5093, 0.9438], ["Be", 0.0815, 0.3321, 0.6317], ["O", 0.7684, 0.7967, 0.6202], ["Be", 0.3746, 0.5478, 0.5782], ["O", 0.6354, 0.1882, 0.9711], ["Be", 0.3686, 0.8327, 0.8304], ["O", 0.7567, 0.4869, 0.7768], ["Be", 0.2833, 0.586, 0.6404], ["O", 0.3435, 0.915, 0.7092], ["O", 0.1723, 0.2655, 0.8051], ["O", 0.1941, 0.7008, 0.5139], ["Be", 0.345, 0.7928, 0.6896], ["O", 0.8236, 0.1373, 0.6383], ["O", 0.591, 0.3462, 0.9074], ["Er", 0.9615, 0.3846, 0.8975], ["O", 0.9803, 0.3007, 0.6669], ["O", 0.2857, 0.1529, 0.586], ["Be", 0.1499, 0.2711, 0.8572], ["Be", 0.2532, 0.1837, 0.7277], ["O", 0.1777, 0.6875, 0.8879], ["O", 0.7729, 0.721, 0.9075], ["Be", 0.63, 0.1804, 0.7293], ["O", 0.0782, 0.6715, 0.9625], ["O", 0.0244, 0.501, 0.5312], ["Be", 0.4658, 0.4147, 0.6353], ["Er", 0.5082, 0.9872, 0.8927], ["O", 0.1697, 0.9391, 0.6521], ["O", 0.056, 0.2413, 0.9447], ["Be", 0.9948, 0.7487, 0.7239], ["O", 0.5685, 0.8034, 0.5649], ["Be", 0.6054, 0.2092, 0.918], ["O", 0.591, 0.6821, 0.7834], ["O", 0.413, 0.3594, 0.6849], ["Be", 0.7477, 0.7874, 0.8572], ["O", 0.9825, 0.2306, 0.7548], ["Er", 0.4633, 0.0786, 0.6271], ["O", 0.9703, 0.586, 0.8884], ["Be", 0.4478, 0.8623, 0.5616], ["O", 0.6933, 0.9137, 0.7714], ["Be", 0.6628, 0.1059, 0.5453], ["O", 0.9957, 0.7743, 0.6705], ["O", 0.8165, 0.3969, 0.5856], ["O", 0.3376, 0.9107, 0.8735], ["O", 0.2277, 0.352, 0.5413], ["O", 0.2986, 0.1314, 0.6758], ["Be", 0.8985, 0.7563, 0.8029], ["O", 0.3748, 0.215, 0.7536], ["O", 0.796, 0.6665, 0.8274], ["O", 0.1733, 0.0709, 0.7407], ["O", 0.0059, 0.2234, 0.8517], ["O", 0.6543, 0.7796, 0.6981], ["Be", 0.8251, 0.4125, 0.8192], ["O", 0.6206, 0.8437, 0.8536], ["O", 0.7469, 0.9992, 0.5664], ["O", 0.4608, 0.5802, 0.5399], ["O", 0.198, 0.0577, 0.9613], ["O", 0.1143, 0.147, 0.5139], ["O", 0.6747, 0.6042, 0.5853], ["O", 0.5429, 0.7122, 0.9321], ["Be", 0.3575, 0.8503, 0.7569], ["O", 0.2249, 0.1792, 0.8855], ["O", 0.0745, 0.9573, 0.8367], ["Be", 0.4977, 0.653, 0.879], ["Be", 0.837, 0.0644, 0.6891], ["O", 0.7664, 0.2806, 0.8022], ["O", 0.1679, 0.9674, 0.5637], ["O", 0.3722, 0.7101, 0.7323], ["O", 0.1511, 0.4044, 0.8774], ["O", 0.5353, 0.5469, 0.7155], ["O", 0.5396, 0.1526, 0.6892], ["Be", 0.9618, 0.1706, 0.6483], ["O", 0.3113, 0.7399, 0.9466], ["Er", 0.9922, 0.5722, 0.6588], ["O", 0.2202, 0.3205, 0.6336], ["Be", 0.6708, 0.663, 0.9333], ["O", 0.9855, 0.071, 0.6879], ["Be", 0.1585, 0.1533, 0.9306], ["O", 0.4146, 0.548, 0.6277], ["Be", 0.5162, 0.3997, 0.8612], ["Be", 0.3003, 0.7691, 0.8918], ["Be", 0.0431, 0.7014, 0.9075], ["O", 0.8954, 0.0408, 0.8866], ["Be", 0.2153, 0.3535, 0.7701], ["O", 0.3809, 0.3623, 0.8837], ["Be", 0.6945, 0.8741, 0.6629], ["O", 0.1044, 0.6599, 0.7275], ["O", 0.6226, 0.3314, 0.7292], ["Be", 0.5842, 0.6677, 0.5531], ["O", 0.9665, 0.9429, 0.5273], ["O", 0.8086, 0.7628, 0.5355], ["Be", 0.5204, 0.4156, 0.7132], ["O", 0.4584, 0.1758, 0.9196], ["O", 0.0816, 0.141, 0.6169], ["O", 0.4333, 0.3274, 0.5937], ["O", 0.1835, 0.3097, 0.7195], ["Be", 0.6637, 0.3636, 0.7789], ["O", 0.1158, 0.7716, 0.5938]]}, "structure_after_r2scan": {"lattice_angstrom": [[11.361, 0.0, 0.0], [0.0, 11.361, 0.0], [0.0, 0.0, 29.567]], "sites_fractional": [["Ge", 0.0275, 0.0184, 0.4837], ["Ge", 0.1967, 0.263, 0.4904], ["Ge", 0.9575, 0.4792, 0.4767], ["Ge", 0.2762, 0.7655, 0.4759], ["Ge", 0.4692, 0.9888, 0.4806], ["Ge", 0.7616, 0.2518, 0.4649], ["Ge", 0.534, 0.5067, 0.4965], ["Ge", 0.7365, 0.7455, 0.4852], ["Ge", 0.1087, 0.3815, 0.4309], ["Ge", 0.3551, 0.1388, 0.4399], ["Ge", 0.1378, 0.8847, 0.433], ["Ge", 0.3904, 0.6141, 0.437], ["Ge", 0.6161, 0.3783, 0.4312], ["Ge", 0.8886, 0.1128, 0.4299], ["Ge", 0.619, 0.8786, 0.4358], ["Ge", 0.8671, 0.636, 0.4337], ["Ge", 0.0001, 0.2475, 0.3821], ["Ge", 0.2524, 0.0096, 0.3839], ["Ge", 0.0033, 0.7553, 0.3865], ["Ge", 0.2526, 0.504, 0.3863], ["Ge", 0.4908, 0.2484, 0.3862], ["Ge", 0.7478, 0.9958, 0.385], ["Ge", 0.5007, 0.7468, 0.3854], ["Ge", 0.7482, 0.5038, 0.3845], ["Ge", 0.125, 0.125, 0.3362], ["Ge", 0.375, 0.375, 0.3362], ["Ge", 0.125, 0.625, 0.3362], ["Ge", 0.375, 0.875, 0.3362], ["Ge", 0.625, 0.125, 0.3362], ["Ge", 0.875, 0.375, 0.3362], ["Ge", 0.625, 0.625, 0.3362], ["Ge", 0.875, 0.875, 0.3362], ["Ge", 0.0, 0.0, 0.2882], ["Ge", 0.25, 0.25, 0.2882], ["Ge", 0.0, 0.5, 0.2882], ["Ge", 0.25, 0.75, 0.2882], ["Ge", 0.5, 0.0, 0.2882], ["Ge", 0.75, 0.25, 0.2882], ["Ge", 0.5, 0.5, 0.2882], ["Ge", 0.75, 0.75, 0.2882], ["Ge", 0.125, 0.375, 0.2401], ["Ge", 0.375, 0.125, 0.2401], ["Ge", 0.125, 0.875, 0.2401], ["Ge", 0.375, 0.625, 0.2401], ["Ge", 0.625, 0.375, 0.2401], ["Ge", 0.875, 0.125, 0.2401], ["Ge", 0.625, 0.875, 0.2401], ["Ge", 0.875, 0.625, 0.2401], ["Ge", 0.0, 0.25, 0.1921], ["Ge", 0.25, 0.0, 0.1921], ["Ge", 0.0, 0.75, 0.1921], ["Ge", 0.25, 0.5, 0.1921], ["Ge", 0.5, 0.25, 0.1921], ["Ge", 0.75, 0.0, 0.1921], ["Ge", 0.5, 0.75, 0.1921], ["Ge", 0.75, 0.5, 0.1921], ["Ge", 0.125, 0.125, 0.1441], ["Ge", 0.375, 0.375, 0.1441], ["Ge", 0.125, 0.625, 0.1441], ["Ge", 0.375, 0.875, 0.1441], ["Ge", 0.625, 0.125, 0.1441], ["Ge", 0.875, 0.375, 0.1441], ["Ge", 0.625, 0.625, 0.1441], ["Ge", 0.875, 0.875, 0.1441], ["Ge", 0.0037, 0.0009, 0.0929], ["Ge", 0.2513, 0.2454, 0.0958], ["Ge", 0.0054, 0.4959, 0.0953], ["Ge", 0.2516, 0.7446, 0.0945], ["Ge", 0.5084, 0.9913, 0.0958], ["Ge", 0.7562, 0.2418, 0.0957], ["Ge", 0.5042, 0.5042, 0.0955], ["Ge", 0.7448, 0.7502, 0.095], ["Ge", 0.1283, 0.3669, 0.0453], ["Ge", 0.3832, 0.1193, 0.0511], ["Ge", 0.1381, 0.8773, 0.0456], ["Ge", 0.3808, 0.6242, 0.043], ["Ge", 0.6337, 0.376, 0.0523], ["Ge", 0.8673, 0.113, 0.0409], ["Ge", 0.6033, 0.85, 0.0426], ["Ge", 0.8727, 0.6194, 0.0502], ["Ge", 0.9756, 0.2677, 0.9987], ["Ge", 0.2811, 0.9924, 0.9978], ["Ge", 0.9911, 0.7555, 0.0071], ["Ge", 0.2917, 0.4571, 0.9996], ["Ge", 0.5149, 0.2456, 0.0086], ["Ge", 0.7468, 0.9592, 0.9963], ["Ge", 0.4255, 0.7605, 0.977], ["Ge", 0.7629, 0.4803, 0.9999], ["O", 0.6775, 0.5318, 0.9528], ["O", 0.4104, 0.9222, 0.9688], ["Be", 0.182, 0.63, 0.7035], ["Be", 0.809, 0.4881, 0.7345], ["Er", 0.2084, 0.0479, 0.8196], ["O", 0.0253, 0.4422, 0.6052], ["O", 0.5624, 0.1212, 0.7806], ["O", 0.2232, 0.7203, 0.6659], ["Be", 0.2169, 0.906, 0.6001], ["Be", 0.1484, 0.1058, 0.5676], ["Be", 0.6304, 0.2025, 0.8261], ["O", 0.7028, 0.9637, 0.939], ["O", 0.6425, 0.1267, 0.8765], ["Be", 0.8131, 0.1833, 0.7683], ["Be", 0.1876, 0.6433, 0.9415], ["O", 0.9366, 0.9321, 0.6071], ["Be", 0.7748, 0.6946, 0.5864], ["Be", 0.5384, 0.3215, 0.5837], ["Be", 0.6787, 0.6071, 0.7979], ["Be", 0.5524, 0.9844, 0.777], ["Be", 0.201, 0.1794, 0.6343], ["Be", 0.6947, 0.0737, 0.612], ["O", 0.8809, 0.6132, 0.5973], ["O", 0.1559, 0.489, 0.7761], ["O", 0.5372, 0.5297, 0.8735], ["O", 0.6044, 0.9687, 0.631], ["O", 0.8717, 0.3807, 0.9745], ["Be", 0.7454, 0.3434, 0.5394], ["Be", 0.3976, 0.2118, 0.7023], ["Be", 0.7779, 0.9539, 0.8005], ["O", 0.3844, 0.1254, 0.8377], ["O", 0.9394, 0.417, 0.8198], ["Be", 0.8417, 0.9273, 0.5585], ["Be", 0.1197, 0.4661, 0.5639], ["Be", 0.7449, 0.0465, 0.8994], ["Be", 0.6473, 0.8854, 0.5879], ["O", 0.3696, 0.7076, 0.8584], ["O", 0.3773, 0.8702, 0.5065], ["O", 0.3536, 0.9054, 0.5999], ["Be", 0.2757, 0.3008, 0.5848], ["O", 0.8471, 0.7616, 0.7487], ["O", 0.8299, 0.8629, 0.8338], ["Be", 0.4347, 0.3129, 0.9267], ["O", 0.9467, 0.4546, 0.7294], ["Be", 0.6681, 0.4725, 0.5865], ["Be", 0.4759, 0.646, 0.75], ["Be", 0.7317, 0.8344, 0.7291], ["O", 0.2223, 0.5629, 0.5847], ["O", 0.2328, 0.8512, 0.797], ["Be", 0.0525, 0.5258, 0.747], ["Be", 0.2436, 0.4206, 0.9026], ["Be", 0.2351, 0.3805, 0.6806], ["Er", 0.6026, 0.6119, 0.6641], ["O", 0.4498, 0.893, 0.793], ["Be", 0.219, 0.9997, 0.6959], ["Be", 0.8663, 0.8551, 0.6451], ["Be", 0.996, 0.3223, 0.7173], ["O", 0.9562, 0.8195, 0.9061], ["Be", 0.9952, 0.2881, 0.8047], ["Be", 0.9112, 0.4896, 0.576], ["O", 0.607, 0.4027, 0.542], ["O", 0.7861, 0.9263, 0.6869], ["O", 0.5291, 0.3177, 0.8175], ["Er", 0.7258, 0.3075, 0.6637], ["O", 0.7623, 0.4553, 0.8732], ["O", 0.0146, 0.7277, 0.8094], ["Be", 0.8414, 0.8086, 0.9311], ["Be", 0.3396, 0.1982, 0.88], ["O", 0.768, 0.5072, 0.6847], ["Be", 0.0281, 0.0105, 0.6403], ["Be", 0.0977, 0.8349, 0.8139], ["Be", 0.9386, 0.9153, 0.8678], ["O", 0.6304, 0.6351, 0.5029], ["O", 0.8583, 0.8358, 0.9841], ["Be", 0.1055, 0.7992, 0.6477], ["O", 0.5899, 0.1861, 0.5928], ["Be", 0.4388, 0.1937, 0.795], ["Be", 0.8156, 0.5954, 0.8749], ["O", 0.8376, 0.3767, 0.4929], ["Er", 0.0822, 0.5663, 0.8376], ["O", 0.4034, 0.3497, 0.9788], ["O", 0.8397, 0.0726, 0.7988], ["O", 0.7445, 0.1595, 0.7205], ["O", 0.5853, 0.4072, 0.6289], ["Be", 0.1722, 0.6833, 0.5646], ["Be", 0.0385, 0.8945, 0.5693], ["Be", 0.9074, 0.1059, 0.8442], ["Be", 0.6399, 0.4583, 0.9017], ["O", 0.196, 0.5135, 0.6776], ["Be", 0.5665, 0.8107, 0.8053], ["O", 0.5158, 0.0539, 0.5304], ["O", 0.7194, 0.2097, 0.5206], ["Be", 0.0169, 0.1119, 0.7325], ["O", 0.2407, 0.5056, 0.9453], ["Be", 0.0556, 0.3309, 0.6308], ["O", 0.7462, 0.8041, 0.6195], ["Be", 0.3702, 0.522, 0.58], ["O", 0.6158, 0.1842, 0.9709], ["Be", 0.3432, 0.8288, 0.8321], ["O", 0.7256, 0.4832, 0.7782], ["Be", 0.2656, 0.587, 0.6394], ["O", 0.3151, 0.9131, 0.7118], ["O", 0.1446, 0.2662, 0.8054], ["O", 0.1851, 0.7014, 0.5147], ["Be", 0.3162, 0.786, 0.6956], ["O", 0.7978, 0.1386, 0.6376], ["O", 0.5667, 0.3398, 0.9082], ["Er", 0.9364, 0.3794, 0.8979], ["O", 0.9513, 0.3016, 0.6659], ["O", 0.2726, 0.1594, 0.5869], ["Be", 0.1235, 0.2668, 0.8575], ["Be", 0.2248, 0.1835, 0.7291], ["O", 0.1545, 0.684, 0.8902], ["O", 0.7513, 0.7184, 0.9097], ["Be", 0.6012, 0.1754, 0.7287], ["O", 0.0579, 0.6692, 0.9645], ["O", 0.0068, 0.5059, 0.5316], ["Be", 0.4381, 0.4204, 0.638], ["Er", 0.48, 0.9849, 0.8902], ["O", 0.1436, 0.9388, 0.6534], ["O", 0.0335, 0.2396, 0.9445], ["Be", 0.9586, 0.7457, 0.7203], ["O", 0.5479, 0.8049, 0.5646], ["Be", 0.5818, 0.2021, 0.9182], ["O", 0.5693, 0.6805, 0.7866], ["O", 0.387, 0.3552, 0.6839], ["Be", 0.7264, 0.7843, 0.8586], ["O", 0.9546, 0.2279, 0.7553], ["Er", 0.4407, 0.0703, 0.6254], ["O", 0.9467, 0.5809, 0.8916], ["Be", 0.4257, 0.8609, 0.56], ["O", 0.6676, 0.909, 0.7718], ["Be", 0.636, 0.1134, 0.5451], ["O", 0.9681, 0.7693, 0.6678], ["O", 0.7935, 0.4031, 0.5834], ["O", 0.3114, 0.9067, 0.8755], ["O", 0.2, 0.3512, 0.5413], ["O", 0.276, 0.1314, 0.6765], ["Be", 0.8758, 0.7508, 0.8031], ["O", 0.3489, 0.2098, 0.7533], ["O", 0.7741, 0.6613, 0.8294], ["O", 0.1457, 0.0706, 0.7417], ["O", 0.9779, 0.2213, 0.8523], ["O", 0.6309, 0.7751, 0.6963], ["Be", 0.7989, 0.4097, 0.82], ["O", 0.6005, 0.8434, 0.8559], ["O", 0.7238, 0.0022, 0.5647], ["O", 0.4505, 0.5784, 0.5422], ["O", 0.1806, 0.0658, 0.9653], ["O", 0.1006, 0.1465, 0.5133], ["O", 0.6541, 0.6092, 0.5898], ["O", 0.5208, 0.7061, 0.9333], ["Be", 0.3399, 0.8491, 0.7589], ["O", 0.1981, 0.1719, 0.8847], ["O", 0.0521, 0.9506, 0.8367], ["Be", 0.4738, 0.648, 0.8808], ["Be", 0.8114, 0.0631, 0.6883], ["O", 0.7403, 0.2771, 0.8029], ["O", 0.1487, 0.9738, 0.5632], ["O", 0.3644, 0.7174, 0.7369], ["O", 0.1257, 0.3994, 0.8797], ["O", 0.5071, 0.5374, 0.7207], ["O", 0.5123, 0.1467, 0.6881], ["Be", 0.9371, 0.1705, 0.6472], ["O", 0.2889, 0.7374, 0.9488], ["Er", 0.9547, 0.5625, 0.659], ["O", 0.1941, 0.3192, 0.6334], ["Be", 0.6494, 0.6599, 0.9354], ["O", 0.9597, 0.0721, 0.6868], ["Be", 0.1353, 0.1508, 0.9308], ["O", 0.4039, 0.5585, 0.632], ["Be", 0.4918, 0.3942, 0.8619], ["Be", 0.2771, 0.767, 0.8939], ["Be", 0.0192, 0.6991, 0.9104], ["O", 0.8719, 0.0367, 0.8861], ["Be", 0.1777, 0.3571, 0.7699], ["O", 0.355, 0.3549, 0.8852], ["Be", 0.6733, 0.8716, 0.6614], ["O", 0.0575, 0.6476, 0.7245], ["O", 0.596, 0.3255, 0.7293], ["Be", 0.5639, 0.6695, 0.555], ["O", 0.9525, 0.9344, 0.5243], ["O", 0.7905, 0.7834, 0.5391], ["Be", 0.4891, 0.4067, 0.7163], ["O", 0.4334, 0.1685, 0.92], ["O", 0.061, 0.1429, 0.6165], ["O", 0.3993, 0.3675, 0.5883], ["O", 0.1544, 0.31, 0.7198], ["Be", 0.6355, 0.3589, 0.7795], ["O", 0.1173, 0.7822, 0.5936]]}, "definitions": "The barrier for holes is the channel's valence edge less the insulator's, and that for electrons is the insulator's conduction edge less the channel's. By our own rule, the glass's valence edge passes over one filled level for every 20 anions, which in oxides usually puts it 0.2 to 0.7 eV under the highest, and with nitrogen can put it further. Its conduction edge passes over up to as many empty levels that are spread over fewer than ten atoms.", "run_times": ["r²SCAN and HSE06 on the channel's crystal in our DFT code (8 atoms): 44 s on 16 vCPUs (Intel Xeon).", "melt, quench and vibrations of the glass with PET-MAD, 6 runs (133 atoms): 4,150 to 4,262 s each on 4 vCPUs (AMD EPYC).", "r²SCAN relaxation of the glass in our DFT code, 6 runs (133 atoms): 213 to 544 s each on 16 vCPUs (AMD EPYC, Intel Xeon).", "levels of the glass in our DFT code, once with HSE06 and twice with dielectric-dependent PBE0, 6 runs (133 atoms): 151 to 273 s each on 16 vCPUs (AMD EPYC, Intel Xeon).", "melt and quench of the insulator on the channel with PET-MAD, 10 runs (278 atoms): 735 to 3,117 s each on 16 vCPUs (AMD EPYC, Intel Xeon).", "r²SCAN relaxation of the stack in our DFT code, 10 runs (278 atoms): 236 to 1,411 s each on 16 vCPUs (AMD EPYC, Intel Xeon)."]}